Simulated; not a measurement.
{"formula": "LiGdF4", "space_group": "I4_1/a", "property": "formation and cohesive energy", "units": {"formation energy": "eV per atom", "cohesive energy": "eV per atom"}, "notes": ["These energies are for 0 K, without zero-point motion, and without spin–orbit coupling unless their method names it.", "The starting structure is a calculated one, made by putting other elements into a structure from the Materials Project or the Crystallography Open Database and relaxing it with the learned potential PET-OMat, with 12 atoms in the primitive cell.", "Each ground state has the lowest of a few collinear magnetic orders, which needn't be the real crystal's.", "A method without structure_from relaxed the crystal itself. Its time sums all of its runs on this crystal, with any search of magnetic orders. A method with structure_from starts from that ground state, whose runs its time leaves out, and so does one with relaxed_again_from, which then relaxes the crystal by its own method. Runs on elements and free atoms, which many crystals share, are mostly left out too. Machines differ, so like runs' times can differ severalfold. K-points are counted before symmetry."], "calculated": {"the local density approximation": [{"method": "LDA", "program": "our DFT code", "notes": ["Its PAW files were made for PBE, and in tests two programs' LDA formation energies typically differed by 0.01 eV per atom, and by 0.02 in oxides."], "values": {"formation energy": -3.949}, "magnetic_order": "antiferromagnetic", "vCPU_hours": 0.23, "longest_run": "Our DFT code, LDA single point with band energies (12 atoms, 256 k-points, bands at 36 k-points, spin-polarised): 31 s on 4 vCPUs (Intel Xeon)", "notes_on_the_results": {"notes": ["Its formation energy is from bcc Li (space group Im-3m), hcp Gd (space group P6_3/mmc, antiferromagnetic in LDA, unlike the real metal) and F₂ molecules."]}}], "GGAs": [{"method": "BLYP", "program": "our DFT code", "values": {"formation energy": -3.857}, "magnetic_order": "antiferromagnetic", "vCPU_hours": 0.3, "longest_run": "Our DFT code, BLYP single point with band energies (12 atoms, 245 k-points, bands at 26 k-points, spin-polarised): 32 s on 4 vCPUs (Intel Xeon)", "notes_on_the_results": {"notes": ["Its formation energy is from bcc Li (space group Im-3m), hcp Gd (space group P6_3/mmc, antiferromagnetic in BLYP, unlike the real metal) and F₂ molecules."]}}, {"method": "PBE", "program": "our DFT code", "values": {"formation energy": -3.707}, "magnetic_order": "antiferromagnetic", "vCPU_hours": 0.21, "longest_run": "Our DFT code, PBE single point with band energies (12 atoms, 245 k-points, bands at 26 k-points, spin-polarised): 41 s on 4 vCPUs (Intel Xeon)", "notes_on_the_results": {"notes": ["Its formation energy is from bcc Li (space group Im-3m), hcp Gd (space group P6_3/mmc, antiferromagnetic in PBE, unlike the real metal) and F₂ molecules."]}}, {"method": "PBEsol", "program": "our DFT code", "values": {"formation energy": -3.722}, "magnetic_order": "antiferromagnetic", "vCPU_hours": 0.23, "longest_run": "Our DFT code, PBEsol single point with band energies (12 atoms, 245 k-points, bands at 26 k-points, spin-polarised): 37 s on 4 vCPUs (Intel Xeon)", "notes_on_the_results": {"notes": ["Its formation energy is from bcc Li (space group Im-3m), hcp Gd (space group P6_3/mmc, antiferromagnetic in PBEsol, unlike the real metal) and F₂ molecules."]}}, {"method": "revPBE", "program": "our DFT code", "values": {"formation energy": -3.591}, "magnetic_order": "antiferromagnetic, undecided", "vCPU_hours": 0.23, "longest_run": "Our DFT code, revPBE single point with band energies (12 atoms, 245 k-points, bands at 21 k-points, spin-polarised): 26 s on 4 vCPUs (Intel Xeon)"}, {"method": "RPBE", "program": "our DFT code", "values": {"formation energy": -3.599}, "magnetic_order": "antiferromagnetic, undecided", "vCPU_hours": 0.26, "longest_run": "Our DFT code, RPBE single point with band energies (12 atoms, 245 k-points, bands at 21 k-points, spin-polarised): 32 s on 4 vCPUs (Intel Xeon)"}], "GGAs with dispersion forces": [{"method": "BEEF-vdW", "program": "VASP 6.6.1", "values": {"formation energy": -3.857}, "magnetic_order": "antiferromagnetic, undecided", "notes_on_the_results": {"notes": ["Its formation energy is from bcc Li (space group Im-3m), hcp Gd (space group P6_3/mmc, antiferromagnetic in BEEF-vdW, unlike the real metal) and F₂ molecules."]}}, {"method": "optB86b-vdW", "program": "VASP 6.6.1", "values": {"formation energy": -3.857}, "magnetic_order": "ferromagnetic, undecided", "notes_on_the_results": {"notes": ["Its formation energy is from bcc Li (space group Im-3m), hcp Gd (space group P6_3/mmc, antiferromagnetic in optB86b-vdW, unlike the real metal) and F₂ molecules."]}}, {"method": "optB88-vdW", "program": "VASP 6.6.1", "values": {"formation energy": -3.938}, "magnetic_order": "ferromagnetic, undecided", "notes_on_the_results": {"notes": ["Its formation energy is from bcc Li (space group Im-3m), hcp Gd (space group P6_3/mmc, antiferromagnetic in optB88-vdW, unlike the real metal) and F₂ molecules."]}}, {"method": "PBE+D3", "program": "our DFT code", "values": {"formation energy": -3.748}, "magnetic_order": "antiferromagnetic", "vCPU_hours": 0.24, "longest_run": "Our DFT code, PBE+D3 single point with band energies (12 atoms, 245 k-points, bands at 26 k-points, spin-polarised): 37 s on 4 vCPUs (Intel Xeon)", "notes_on_the_results": {"notes": ["Its formation energy is from bcc Li (space group Im-3m), hcp Gd (space group P6_3/mmc, antiferromagnetic in PBE+D3, unlike the real metal) and F₂ molecules."]}}, {"method": "rev-vdW-DF2", "program": "VASP 6.6.1", "values": {"formation energy": -3.844}, "magnetic_order": "ferromagnetic, undecided", "notes_on_the_results": {"notes": ["Its formation energy is from bcc Li (space group Im-3m), hcp Gd (space group P6_3/mmc, antiferromagnetic in rev-vdW-DF2, unlike the real metal) and F₂ molecules."]}}, {"method": "revPBE+D3", "program": "our DFT code", "values": {"formation energy": -3.673}, "magnetic_order": "antiferromagnetic", "vCPU_hours": 0.23, "longest_run": "Our DFT code, revPBE+D3 single point with band energies (12 atoms, 245 k-points, bands at 26 k-points, spin-polarised): 40 s on 4 vCPUs (Intel Xeon)", "notes_on_the_results": {"notes": ["Its formation energy is from bcc Li (space group Im-3m), hcp Gd (space group P6_3/mmc, antiferromagnetic in revPBE+D3, unlike the real metal) and F₂ molecules."]}}, {"method": "rVV10", "program": "VASP 6.6.1", "values": {"formation energy": -3.878}, "magnetic_order": "ferromagnetic, undecided", "notes_on_the_results": {"notes": ["Its formation energy is from bcc Li (space group Im-3m), hcp Gd (space group P6_3/mmc, antiferromagnetic in rVV10, unlike the real metal) and F₂ molecules."]}}, {"method": "vdW-DF-cx", "program": "VASP 6.6.1", "values": {"formation energy": -3.784}, "magnetic_order": "ferromagnetic, undecided", "notes_on_the_results": {"notes": ["Its formation energy is from bcc Li (space group Im-3m), hcp Gd (space group P6_3/mmc, antiferromagnetic in vdW-DF-cx, unlike the real metal) and F₂ molecules."]}}, {"method": "vdW-DF2", "program": "VASP 6.6.1", "values": {"formation energy": -4.042}, "magnetic_order": "antiferromagnetic", "notes_on_the_results": {"notes": ["Its formation energy is from bcc Li (space group Im-3m), hcp Gd (space group P6_3/mmc, antiferromagnetic in vdW-DF2, unlike the real metal) and F₂ molecules."]}}, {"method": "vdW-DF3-opt2", "program": "VASP 6.6.1", "values": {"formation energy": -3.873}, "magnetic_order": "ferromagnetic, undecided", "notes_on_the_results": {"notes": ["Its formation energy is from bcc Li (space group Im-3m), hcp Gd (space group P6_3/mmc, antiferromagnetic in vdW-DF3-opt2, unlike the real metal) and F₂ molecules."]}}], "meta-GGAs": [{"method": "LAK", "program": "VASP 6.6.1", "values": {"formation energy": -4.085}, "magnetic_order": "antiferromagnetic, undecided"}, {"method": "r²SCAN", "program": "our DFT code", "values": {"formation energy": -3.995, "cohesive energy": 5.51}, "magnetic_order": "antiferromagnetic, undecided", "vCPU_hours": 0.39, "longest_run": "Our DFT code, r²SCAN single point (12 atoms, 245 k-points, spin-polarised): 34 s on 4 vCPUs (Intel Xeon)"}, {"method": "r²SCAN", "program": "VASP 6.6.1", "values": {"formation energy": -4.009, "cohesive energy": 5.5}, "magnetic_order": "antiferromagnetic, undecided"}, {"method": "r²SCAN+D3", "program": "our DFT code", "values": {"formation energy": -4.019}, "magnetic_order": "antiferromagnetic, undecided", "vCPU_hours": 0.33, "longest_run": "Our DFT code, r²SCAN+D3 single point (12 atoms, 245 k-points, spin-polarised): 35 s on 4 vCPUs (Intel Xeon)"}, {"method": "r²SCAN+D4", "program": "our DFT code", "values": {"formation energy": -4.022}, "magnetic_order": "antiferromagnetic, undecided", "vCPU_hours": 0.34, "longest_run": "Our DFT code, r²SCAN+D4 single point (12 atoms, 245 k-points, spin-polarised): 34 s on 4 vCPUs (Intel Xeon)"}, {"method": "r²SCAN+rVV10", "program": "our DFT code", "values": {"formation energy": -4.03, "cohesive energy": 5.61}, "magnetic_order": "antiferromagnetic", "vCPU_hours": 0.39, "longest_run": "Our DFT code, r²SCAN+rVV10 single point with band energies (12 atoms, 245 k-points, bands at 82 k-points, spin-polarised): 16 s on 16 vCPUs (Intel Xeon)"}], "hybrid functionals": [{"method": "B3LYP", "program": "our DFT code", "values": {"formation energy": -4.045}, "magnetic_order": "antiferromagnetic, undecided", "vCPU_hours": 1.9, "longest_run": "Our DFT code, B3LYP relaxation (12 atoms, 3×3×3 k-mesh, spin-polarised, 6 steps): 1.9 min on 16 vCPUs (Intel Xeon)"}, {"method": "HSE06", "program": "our DFT code", "values": {"formation energy": -3.875}, "magnetic_order": "antiferromagnetic, undecided", "vCPU_hours": 1.3, "longest_run": "Our DFT code, HSE06 single point (12 atoms, 3×3×3 k-mesh, spin-polarised): 45 s on 16 vCPUs (AMD EPYC)"}, {"method": "HSE06+D3", "program": "our DFT code", "values": {"formation energy": -3.91}, "magnetic_order": "antiferromagnetic, undecided", "vCPU_hours": 1.4, "longest_run": "Our DFT code, HSE06+D3 single point (12 atoms, 3×3×3 k-mesh, spin-polarised): 57 s on 16 vCPUs (AMD EPYC)"}, {"method": "HSEsol", "program": "our DFT code", "values": {"formation energy": -3.906}, "magnetic_order": "antiferromagnetic, undecided", "vCPU_hours": 2.4, "longest_run": "Our DFT code, HSEsol relaxation (12 atoms, 3×3×3 k-mesh, spin-polarised, 5 steps): 2.0 min on 16 vCPUs (AMD EPYC)"}, {"method": "PBE0", "program": "our DFT code", "values": {"formation energy": -3.888}, "magnetic_order": "antiferromagnetic, undecided", "vCPU_hours": 1.5, "longest_run": "Our DFT code, PBE0 single point (12 atoms, 3×3×3 k-mesh, spin-polarised): 52 s on 16 vCPUs (Intel Xeon)"}, {"method": "r²SCAN0", "program": "our DFT code", "values": {"formation energy": -4.092}, "magnetic_order": "antiferromagnetic, undecided", "vCPU_hours": 1.3, "longest_run": "Our DFT code, r²SCAN0 single point (12 atoms, 3×3×3 k-mesh, spin-polarised): 52 s on 16 vCPUs (AMD EPYC)", "notes_on_the_results": {"notes": ["Its formation energy is from bcc Li (space group Im-3m), hcp Gd (space group P6_3/mmc, antiferromagnetic in the lowest state that our search found in r²SCAN0, unlike the real metal) and F₂ molecules."]}}, {"method": "r²SCANh", "program": "our DFT code", "values": {"formation energy": -4.035}, "magnetic_order": "antiferromagnetic, undecided", "vCPU_hours": 1.4, "longest_run": "Our DFT code, r²SCANh single point (12 atoms, 3×3×3 k-mesh, spin-polarised): 45 s on 16 vCPUs (AMD EPYC)"}]}, "without_a_value": [{"methods": ["AM05 in VASP"], "why": "It ran, and gave no value of this that we count. Its report says: Elemental F couldn't be calculated in AM05, so there is no formation energy."}, {"methods": ["SCAN in VASP"], "why": "Our set-up doesn't run it."}, {"methods": ["revTPSS in VASP"], "why": "Our set-up doesn't run it."}, {"methods": ["MS2 in VASP"], "why": "Our set-up doesn't run it."}, {"methods": ["OFR2 in VASP"], "why": "Our set-up doesn't run it."}]}